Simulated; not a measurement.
{"formula": "Sc2Fe6Ge3", "space_group": "P-62m", "property": "magnetocrystalline anisotropy and orbital moments", "method": {"name": "r²SCAN with spin–orbit coupling, in the projected form, by second variation, summed by tetrahedra, without the spins' canting", "program": "dft", "known_error": "On 20 ferromagnetic metals in our tests, given their measured structures and orders, it had the measured easy direction for 16 and the anisotropy constant within a factor of two for 10, but another order can reverse its sign. r²SCAN has no unique form for spins that can tilt. On 60 random magnets with small cells, in the DFT code but with smearing, older PAW data and coarser k-meshes, the spin–orbit part in its multicollinear form, which we trust less, differed from the projected form's by a median of 21%, and had the other sign for 6."}, "notes": ["The anisotropy is for 0 K, and includes the dipolar energy. We haven't tested the orbital moments against measurements.", "The remaining notes are on the crystal's structure and ground state.", "r²SCAN puts the magnetic metals Cr, Fe and Co too low in energy beside many of their compounds, so one that has been made can seem unstable, most of all where that element is among its competing phases.", "r²SCAN can give a metal moments that are too large, or that the real one lacks, and can choose the wrong order."], "caution": "The crystal's structure or ground state is in some doubt; see the notes after the results.", "values": {"anisotropy_constant_MJ_per_m3": 0.21, "anisotropy_energy_meV_per_magnetic_atom": 0.035, "easy_axis": "c", "hard_axis": "[120]", "direction_is_clear_of_the_k_point_error": true, "orbital_moments_μB": {"spins along c": {"Sc": -0.004, "Fe1": 0.045, "Fe2": 0.06}, "spins along a": {"Sc": 0.002, "Fe1": 0.048, "Fe2": 0.057}}}, "structure": {"cell": {"a": 6.925, "c": 3.96}, "sites": [["Sc", "2c", "1/3", "2/3", 0], ["Fe", "3f", 0.196, 0, 0], ["Fe", "3g", 0.7598, 0, 0.5], ["Ge", "3g", 0.4104, 0, 0.5]], "relaxed_in": "r²SCAN", "starting_structure": "a calculated one from the Alexandria database"}, "ground_state": {"method": "r²SCAN", "program": "dft", "energy_above_hull_meV_per_atom": 120, "magnetic_order": "antiferromagnetic"}, "notes_on_the_results": {"notes": ["In the calculated order, spins are parallel out to 3.96 Å, and opposed in 2/3 of the Fe1–Fe2 pairs at 4.38 Å and in none of the Fe1–Fe1 pairs at 4.61 Å. An element's sites are numbered as they come in the structure. The real crystal's pattern can be another.", "Spin–orbit coupling is added to the collinear state by second variation. In r²SCAN the spin moments within atomic spheres are Sc ±0.05; Fe1 ±2.52; Fe2 ±2.67; Ge ±0.09 and ±0.04 μB.", "The easiest direction is c. Spins along a cost 0.0353 meV per magnetic atom more, and along [120], the hardest, 0.0966. The barrier between the first two is K = 0.206 MJ/m³, to within about 0.013 from the k-points and how they are summed. The order has less symmetry than the crystal, and this is for the domain whose spins are reversed by the shortest step along [110] and kept by that along a.", "In meV per magnetic atom, the energy along a less that along c is made of −0.013 from spin–orbit coupling in second variation with smearing, +0.000 from removing the smearing and +0.048 from the dipolar fields between the atoms (without a sample's shape). Half the change in each element's spin–orbit energy is Sc +0.001, Fe −0.027, Ge +0.012. That splits what two elements cause together equally between them, and would add up to the first part if second order were exact.", "Orbital moments are means over a site's atoms, projected on orthogonalised (Löwdin) atomic orbitals, in second variation, and positive where parallel to the atom's spin.", "The dipolar part is summed over the spin density of the run without spin–orbit coupling. It leaves out each atom's field on itself, taking an atom to be all the points that lie nearest to it. With touching spheres as the atoms, it would be +0.047 meV per magnetic atom, in place of +0.048.", "In its projected form, r²SCAN sees the spin density only along the direction that is being tested, so a tilt of the spins away from that direction has no exchange field. Symmetry lets the spins cant when they lie along some of these directions. The projected form leaves out the energy of that canting, which can exceed the whole anisotropy, and reverse its sign.", "The finest k-mesh has 1,200 points. The directions' energies are summed on it by tetrahedra, which have no smearing but converge more slowly with the k-mesh. The density, the spin and orbital moments and the elements' shares have a Gaussian smearing of 0.1 eV. The PAW data and the cutoff, of 561 eV, are the defaults of the DFT code.", "The remaining notes are on the crystal's structure and ground state.", "In its magnetic order, a distortion strains the crystal by up to 0.5% and shifts atoms by up to 0.05 Å, which is averaged out in the structure that is given."]}, "run_times": {"this_property": ["r²SCAN single point (22 atoms, 150 k-points, spin-polarised): 69 s on 8 vCPUs (Intel Xeon).", "NumPy and SciPy, dipolar sum over the spin density: 11 s on 8 vCPUs (Intel Xeon).", "r²SCAN single point with force-theorem magnetic anisotropy, continued from the converged state (22 atoms, 150 k-points, 1,200-point k-mesh for the non-self-consistent bands, spin-polarised): 32 min on 8 vCPUs (Intel Xeon).", "Together these used 4.4 vCPU-hours."]}}